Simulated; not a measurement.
{"formula": "Rb2KPuCl6", "space_group": "P2_1/c", "property": "magnetic ground state among collinear orders", "method": {"name": "r²SCAN+U (U = 1 eV on Pu)", "program": "dft", "known_error": "Our tests don't give its error for the magnetic order of a compound of Np or Pu, and it can choose the wrong order, or give one to a crystal that really has none."}, "notes": ["The moments are spins alone, and a site's is that within a sphere whose radius is about 0.4 of its atom's shortest bond.", "The values with spin–orbit coupling rest on a further run, with no atom moved and the spins started along c. All the others leave it out. A small change in an actinide's spin doesn't show that the coupling matters little.", "The moments on plutonium are the spins alone, without the orbital moment, which opposes the spin and is usually as large or larger. The real moments on plutonium, and their order, may be quite different, or they may vanish. With five 5f electrons plutonium's real moment is about 1 μB at most, and with six it is zero, so a larger spin here doesn't mean a larger real moment.", "This is the lowest state found from six collinear starts.", "With spin–orbit coupling a gap in r²SCAN+U is usually too narrow, so it needn't be nearer the real one than the gap without."], "caution": "Some of these results are doubtful; see the notes after them.", "values": {"magnetic_order": "ferromagnetic", "kind_of_order_is_decided_in_this_method": false, "net_moment_μB_per_formula_unit": 5.0, "magnetisation_T": 0.17, "site_moments_μB": {"Pu": 4.71}, "with_spin_orbit": {"sizes_of_spin_moments_μB": {"Pu": 4.55}, "net_spin_moment_μB_per_formula_unit": 4.85}, "without_it_on_the_same_k_points": {"sizes_of_spin_moments_μB": {"Pu": 4.71}, "net_spin_moment_μB_per_formula_unit": 5.0}}, "structure": {"cell": {"a": 7.639, "b": 8.119, "c": 13.222, "beta": 124.1}, "sites": [["Rb", "4e", 0.2209, 0.0719, 0.7471], ["K", "2a", 0, 0, 0], ["Pu", "2d", 0.5, 0, 0.5], ["Cl", "4e", 0.1565, 0.1844, 0.4467], ["Cl", "4e", 0.2611, 0.7202, 0.4373], ["Cl", "4e", 0.3785, 0.0437, 0.2651]], "relaxed_in": "r²SCAN+U (U = 1 eV on Pu)", "starting_structure": "a calculated one from the Alexandria database"}, "ground_state": {"method": "r²SCAN+U", "program": "dft", "energy_above_hull_meV_per_atom": 15}, "notes_on_the_results": {"notes": ["The magnetic order is undecided, since the lowest states are too close to rank with confidence. One of them has opposed spins and no net moment, and the values are for another. The spins lie 7.6 Å or more apart and hardly couple, so they would be paramagnetic at all but the lowest temperatures.", "The electrons with a U may settle in several states, and this is the lowest that a search found in this cell."]}}